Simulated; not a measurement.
{"formula": "Sc3Se", "space_group": "Cmcm", "property": "surface energy and work function", "of": {"face": "(0 1 0)", "termination": "Se, with 2 Sc at 1.10 Å beneath it as cut"}, "method": {"name": "r²SCAN on a slab", "program": "dft", "known_error": "In our r²SCAN tests on four faces of Fe and Ni, work functions were 0.25 to 1.0 eV too low, and Fe's mean surface energy matched measurement; other magnets' are untested."}, "notes": ["The slab was started in the crystal's magnetic order, and no other was tried at the face.", "The surface stress is rough: in our test on one face of a metal, it went from 0.8 to 1.9 N/m with the mesh and the thickness.", "The cut breaks 25.8 Sc–Se (2.83 to 2.86 Å) and 12.9 Sc–Sc (3.15 Å) bonds per nm², for the two new faces together.", "The slab is bare and stoichiometric. A learned potential (PET-OMat) chose its cut and starting positions, from which r²SCAN relaxed it. A reconstruction may have been missed, and no other thickness was tried.", "The remaining notes are on the crystal's structure and ground state.", "r²SCAN can give a metal moments that are too large, or that the real one lacks, and can choose the wrong order."], "caution": "The crystal's structure or ground state is in some doubt; see the notes after the results.", "values": {"surface_energy_J_per_m2": 0.94, "work_function_eV": 3.5, "tensile_surface_stress_averaged_over_directions_N_per_m": 0.2, "outer_atoms_move_out_from_slab_middle_A": {"Se": -0.25}}, "structure": {"cell": {"a": 3.63, "b": 10.995, "c": 8.538}, "sites": [["Sc", "4c", 0, 0.0649, 0.25], ["Sc", "8f", 0, 0.362, 0.0441], ["Se", "4c", 0, 0.7623, 0.25]], "relaxed_in": "r²SCAN", "starting_structure": "a calculated one from the Alexandria database", "slab": {"atoms": 16, "thickness_A": 11.0, "surface_cell": {"a": 3.63, "b": 8.54, "gamma": 90.0}}}, "ground_state": {"method": "r²SCAN", "program": "dft", "energy_above_hull_meV_per_atom": 25, "magnetic_order": "antiferromagnetic", "kind_of_order_is_decided_in_this_method": false}, "notes_on_the_results": {"notes": ["The remaining notes are on the crystal's structure and ground state.", "The magnetic order is undecided, since the lowest states are too close to rank with confidence."]}, "run_times": {"this_property": ["The learned potential PET-OMat, first guess at the structure, which DFT may not use (8 atoms): 9 s on 4 vCPUs (AMD EPYC).", "The learned potential PET-OMat, screening and relaxations of candidate slabs, 3 runs (at most 96 atoms): from 36 s (1 face) to 2.5 min (13 faces) on 16 vCPUs (AMD EPYC), summing to 3.8 min.", "r²SCAN relaxation in a fixed cell, 4 runs (spin-polarised, cell with vacuum): from 65 s (16 atoms, 50 k-points, 5 steps) to 9.3 min (32 atoms, 40 k-points, 12 steps) on 16 vCPUs (AMD EPYC), summing to 19 min.", "r²SCAN single point, 8 runs (spin-polarised): from 47 s (16 atoms, 600 k-points) to 5.7 min (48 atoms, 35 k-points, cell with vacuum) on 16 vCPUs (AMD EPYC), summing to 20 min.", "Together these used 11 vCPU-hours.", "These runs were for 4 cuts of its faces together."]}}